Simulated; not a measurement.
{"material": "amorphous Si₆₄H₁₈C₉O₉ at 1.943 g/cm³", "family": "covalent amorphous films", "design": {"base": "Si", "second": "H", "second_percent": 18, "third": "C", "third_percent": 9, "fourth": "O", "fourth_percent": 9, "packing": 84}, "nominal_atomic_percent": {"C": 9.0, "H": 18.0, "O": 9.0, "Si": 64.0}, "method": "One cell of this glass, which learned potentials quenched from the melt and DFT then relaxed. One cell's values scatter about the glass's. Springs hindered gas molecules from forming while it was hot, and O from bonding to C or H. The density is an input. So fast a quench leaves far more dangling bonds than a real film has, and the composition may really crystallise or unmix. VASP then calculated the cells in r²SCAN+rVV10 at one k-point, without spin. A cell counts as relaxed if no force is over 0.15 eV/Å. A learned potential proposes how the ions follow a strain or a field, and directions in which it slides are pinned. That can leave one cell's modulus a fifth too high. The moduli are Voigt's averages, an upper bound. Neighbours are counted within 0.4 Å of the sum of their covalent radii but not across four-membered rings, and their means are over the atoms other than hydrogen. The mean bond length averages each kind of bond's median, and leaves out bonds to hydrogen. The formation energy is from the elements' crystals and molecules, whose runs had their own cutoff and k-meshes, with no correction. The electrons' responses are plain r²SCAN's. The spectrum is of independent electrons on a finer mesh, with the empty bands raised by HSE06's shift. The index is at 633 nm, from ε∞ in a finite field, with that spectrum's dispersion. A defect's absorption can pull a cell's index below √ε∞.", "check_against_measurements": {"summary": "Against measurements on deposited films, at their measured densities, this method's mean error, and its root-mean-square error in a change, were: Young's modulus 15% high and 31% (9 cases, and 4 with no value); index 31% high and 76% (10 cases, and 7 with no value); dielectric constant κ 4% low and 23% (13 cases, and 1 with no value). Over amorphous materials of all sorts, they were 1% high and 2% for 50 bond lengths, and 1% high and 13% for 53 coordination numbers. The index did no better than predicting no change. No formation energy or thermal conductivity was compared.", "properties": {"Young's modulus": {"bar": "missed, with an error in a change of 31%, against a bar of 22% and 143% for predicting no change", "least_change_taken_as_resolved": "37%"}, "dielectric constant κ": {"bar": "missed, with an error in a change of 23%, against a bar of 15% and 40% for predicting no change", "least_change_taken_as_resolved": "27%"}, "mean bond length": {"bar": "missed, with an error in a change of 2.7% among films, against a bar of 2% and 22% for predicting no change", "least_change_taken_as_resolved": "4%"}, "mean coordination number": {"bar": "missed, with an error in a change of 13% (15% among films), against a bar of 10% and 69% for predicting no change", "least_change_taken_as_resolved": "17%"}}, "failed": {"refractive index": "an error in a change of 76%, against a bar of 3.5% and 18% for predicting no change"}}, "caution": "Some of these results are doubtful; see the notes after them.", "atoms_in_the_cell": {"C": 10, "H": 20, "O": 10, "Si": 71}, "density_g_per_cm3": 1.943, "youngs_modulus_gpa": 71.905, "mean_coordination": 3.692, "mean_bond_length_angstrom": 2.22, "formation_energy_ev_per_atom": -0.159, "pressure_gpa": -0.769, "bulk_modulus_gpa": 42.531, "shear_modulus_gpa": 29.512, "failures": [], "structure_from_the_learned_potential": {"cubic_cell_side_angstrom": 12.516, "positions_angstrom": {"C": [[3.811, 1.804, 7.905], [3.272, 2.169, 9.093], [6.893, 1.227, 11.129], [6.666, 0.772, 9.703], [10.401, 12.502, 10.487], [3.656, 0.528, 7.198], [8.238, 2.608, 3.157], [8.321, 3.118, 4.618], [3.719, 3.489, 9.676], [4.769, 12.293, 6.955]], "H": [[7.394, 3.449, 9.721], [6.637, 1.61, 9.007], [4.564, 2.477, 7.485], [1.405, 2.209, 10.985], [5.72, 0.24, 9.614], [7.453, 0.093, 9.367], [9.204, 2.172, 2.879], [4.79, 3.622, 9.49], [9.079, 3.892, 4.733], [9.41, 0.279, 10.834], [11.111, 0.401, 11.209], [4.58, 10.877, 9.455], [8.598, 2.305, 5.296], [7.367, 3.528, 4.955], [5.723, 0.248, 7.197], [6.865, 0.378, 11.811], [6.13, 1.931, 11.462], [7.865, 1.7, 11.269], [0.873, 1.541, 3.895], [3.587, 3.517, 10.761]], "O": [[11.746, 3.125, 10.526], [3.968, 0.494, 2.516], [2.996, 2.652, 3.803], [5.6, 1.968, 3.959], [6.394, 0.808, 1.737], [7.384, 0.094, 4.167], [4.612, 3.031, 1.791], [10.533, 3.83, 0.217], [4.185, 0.159, 12.511], [0.621, 3.808, 0.34]], "Si": [[2.445, 10.103, 6.585], [9.048, 8.252, 5.849], [2.034, 1.178, 10.148], [7.86, 4.052, 1.978], [1.798, 6.484, 10.602], [11.245, 7.803, 5.237], [9.999, 11.005, 3.385], [4.821, 9.144, 4.801], [7.904, 11.057, 4.392], [8.038, 10.572, 0.029], [12.415, 7.239, 7.23], [8.257, 9.84, 10.332], [6.804, 9.641, 8.086], [10.648, 3.081, 9.239], [2.489, 9.275, 4.389], [10.777, 0.771, 8.806], [8.48, 6.374, 9.102], [4.258, 2.016, 3.035], [11.313, 11.987, 5.069], [10.395, 11.602, 7.175], [1.244, 10.824, 3.128], [1.271, 5.263, 7.365], [1.945, 12.394, 6.709], [2.627, 6.301, 0.24], [5.03, 12.438, 1.376], [1.332, 4.844, 1.484], [10.799, 5.979, 3.788], [1.549, 7.192, 3.732], [11.404, 7.583, 0.254], [4.791, 10.427, 6.839], [2.691, 8.396, 9.586], [10.586, 10.615, 10.432], [7.614, 7.601, 4.12], [0.553, 0.202, 8.607], [4.887, 6.115, 0.599], [9.185, 6.8, 0.401], [6.55, 9.518, 3.298], [11.601, 4.168, 5.118], [5.677, 7.219, 11.252], [11.636, 9.942, 12.492], [2.765, 8.633, 0.784], [1.193, 5.22, 5.059], [12.0, 6.267, 10.896], [8.707, 6.168, 2.653], [0.924, 0.217, 4.557], [8.64, 4.186, 10.046], [10.84, 6.443, 8.756], [11.85, 9.822, 4.174], [3.698, 10.299, 10.509], [5.746, 6.99, 5.426], [4.58, 6.947, 9.108], [1.081, 9.005, 8.038], [4.745, 9.135, 12.184], [5.565, 4.405, 1.963], [11.876, 4.099, 11.838], [6.924, 1.315, 3.222], [12.033, 10.594, 8.614], [2.82, 12.05, 11.739], [8.458, 10.378, 6.574], [2.597, 4.263, 3.557], [11.531, 4.474, 7.538], [6.03, 10.327, 1.177], [1.364, 10.6, 0.715], [7.98, 7.623, 11.056], [9.02, 4.474, 12.435], [6.566, 7.25, 7.754], [2.98, 5.17, 9.062], [4.6, 5.57, 3.799], [3.725, 7.389, 2.534], [12.4, 6.555, 2.188], [9.938, 11.037, 1.107]]}}, "structure_relaxed_by_dft": {"cubic_cell_side_angstrom": 12.516, "positions_angstrom": {"C": [[3.758, 1.815, 7.86], [3.252, 2.163, 9.07], [6.926, 1.149, 11.076], [6.753, 0.748, 9.623], [10.43, 12.491, 10.573], [3.611, 0.518, 7.18], [8.219, 2.704, 3.163], [8.203, 3.26, 4.615], [3.701, 3.475, 9.677], [4.736, 12.294, 6.943]], "H": [[7.383, 3.429, 9.771], [6.696, 1.617, 8.962], [4.456, 2.515, 7.383], [1.371, 2.23, 10.943], [5.83, 0.176, 9.49], [7.583, 0.122, 9.272], [9.206, 2.279, 2.933], [4.782, 3.601, 9.521], [8.934, 4.062, 4.739], [9.448, 0.271, 10.955], [11.172, 0.402, 11.264], [4.557, 10.897, 9.448], [8.452, 2.476, 5.34], [7.218, 3.661, 4.875], [5.692, 0.27, 7.152], [6.933, 0.264, 11.72], [6.113, 1.797, 11.419], [7.867, 1.676, 11.26], [0.781, 1.519, 3.916], [3.547, 3.494, 10.764]], "O": [[11.74, 3.108, 10.529], [3.978, 0.49, 2.484], [2.964, 2.643, 3.762], [5.578, 2.008, 3.918], [6.408, 0.852, 1.707], [7.399, 0.197, 4.162], [4.589, 3.027, 1.744], [10.575, 3.825, 0.246], [4.197, 0.197, 12.471], [0.668, 3.776, 0.315]], "Si": [[2.427, 10.093, 6.572], [9.313, 8.799, 5.182], [2.016, 1.178, 10.137], [7.845, 4.109, 1.931], [1.759, 6.478, 10.565], [11.365, 7.702, 5.262], [9.934, 10.641, 3.554], [4.853, 9.1, 4.851], [7.829, 11.178, 4.474], [8.07, 10.511, 0.113], [12.424, 7.196, 7.302], [8.287, 9.842, 10.379], [6.789, 9.608, 8.13], [10.651, 3.067, 9.239], [2.519, 9.23, 4.391], [10.749, 0.764, 8.867], [8.471, 6.355, 9.148], [4.235, 2.021, 2.997], [11.307, 11.815, 5.162], [10.367, 11.569, 7.273], [1.294, 10.812, 3.119], [1.262, 5.217, 7.376], [1.887, 12.374, 6.698], [2.568, 6.339, 0.193], [5.052, 12.47, 1.334], [1.355, 4.825, 1.457], [10.815, 5.918, 3.806], [1.618, 7.123, 3.697], [11.444, 7.57, 0.275], [4.786, 10.421, 6.847], [2.694, 8.4, 9.584], [10.619, 10.598, 10.522], [7.604, 7.662, 4.026], [0.518, 0.182, 8.613], [4.801, 6.094, 0.575], [9.216, 6.825, 0.402], [6.509, 9.59, 3.315], [11.592, 4.077, 5.123], [5.669, 7.241, 11.286], [11.657, 9.92, 0.052], [2.768, 8.644, 0.798], [1.177, 5.189, 5.072], [11.978, 6.259, 10.9], [8.73, 6.191, 2.639], [0.861, 0.178, 4.542], [8.642, 4.163, 10.064], [10.816, 6.419, 8.789], [12.049, 9.747, 4.364], [3.679, 10.319, 10.505], [5.825, 6.987, 5.474], [4.574, 6.928, 9.152], [1.075, 9.005, 8.034], [4.737, 9.164, 12.177], [5.54, 4.402, 1.916], [11.904, 4.089, 11.836], [6.925, 1.397, 3.184], [12.036, 10.563, 8.691], [2.816, 12.085, 11.732], [8.405, 10.428, 6.628], [2.606, 4.272, 3.565], [11.503, 4.469, 7.559], [6.01, 10.35, 1.183], [1.388, 10.623, 0.711], [7.977, 7.627, 11.077], [9.079, 4.487, 12.431], [6.549, 7.23, 7.826], [2.973, 5.159, 9.058], [4.68, 5.581, 3.813], [3.773, 7.337, 2.495], [12.413, 6.512, 2.194], [9.949, 10.943, 1.257]]}}, "notes_on_the_results": {"known_limit": "A later test found that the cells of amorphous Si₆₄H₁₈C₉O₉ at 1.943 g/cm³ (a packing of 84) have partly unmixed. On average, Si is 94% of the atoms in a cell's richer half and 39% in the other, where a random mix would give about 71% and 57%. The means over the cells may therefore depend on their size, and needn't be a uniform film's. "}, "run_times": ["melt and quenches on learned NEPs in LAMMPS, and an anneal on PET-MAD-S 1.6, 6 runs (111 to 112 atoms): 4,369 to 4,517 s each on 4 vCPUs (AMD EPYC).", "r²SCAN+rVV10 relaxation in VASP, 6 runs (111 to 112 atoms): 564 to 1,742 s each on 16 vCPUs (AMD EPYC).", "r²SCAN response to a field in VASP, 3 runs (111 to 112 atoms): 2,505 to 5,975 s each on 16 vCPUs (AMD EPYC).", "r²SCAN response to a field in VASP (again, by damped steps, as the Born charges had missed their sum rule), 2 runs (111 to 112 atoms): 4,933 to 9,325 s each on 16 vCPUs (AMD EPYC).", "r²SCAN+rVV10 force constants in VASP, 3 runs (111 to 112 atoms): 605 to 1,086 s each on 16 vCPUs (AMD EPYC, Intel Xeon).", "r²SCAN+rVV10 elastic constants in VASP, 6 runs (111 to 112 atoms): 1,216 to 2,040 s each on 16 vCPUs (AMD EPYC, Intel Xeon).", "HSE06 levels in VASP, 4 runs (111 to 112 atoms): 92 to 200 s each on 16 vCPUs (AMD EPYC, Intel Xeon).", "r²SCAN optical spectrum in VASP, 4 runs (111 to 112 atoms): 712 to 1,446 s each on 16 vCPUs (AMD EPYC).", "r²SCAN response to a field in VASP, with no result: 129 s on 16 vCPUs (AMD EPYC)."]}